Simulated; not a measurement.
{"formula": "Na2S2", "space_group": "P6_3/mmc", "property": "relaxed structure and ground state", "method": {"name": "r²SCAN", "program": "VASP 6.6.1", "in_general": "The crystal is relaxed with density functional theory in VASP, a plane-wave PAW code, using r²SCAN, a meta-GGA functional, with spin. DFT starts from a learned potential's guess (PET-MAD or PET-OMat) where that lies near the starting structure, and from the starting structure too where the guess goes far. A few collinear magnetic orders are tried wherever a moment survives, and the relaxation keeps the starting symmetry unless such an order lowers it. All this is at 0 K, for perfectly ordered crystals, without zero-point energy, spin–orbit coupling, a Hubbard U or long-range dispersion forces. VASP gives the energies, forces and stresses, and our own optimiser moves the atoms and the cell, with the stress corrected for the finite cutoff.", "caveats": ["This is β-Na₂S₂, one of its two hexagonal forms."]}, "notes": ["Its formula, as written here, counts as 2 formula units."], "values": {"volume_Å3_per_atom": 21.81, "density_g_per_cm3": 2.1, "formation_energy_eV_per_atom": -1.019, "cohesive_energy_eV_per_atom": 3.02, "band_gap_eV": 1.61, "least_direct_gap_eV": 1.61, "magnetic_order": "none"}, "structure": {"cell": {"a": 4.445, "c": 10.195}, "sites": [["Na", "2a", 0, 0, 0], ["Na", "2c", "1/3", "2/3", 0.25], ["S", "4f", "1/3", "2/3", 0.6441]], "relaxed_in": "r²SCAN", "starting_structure": "a calculated one from the Materials Project", "before_relaxation": {"space_group": "P6_3/mmc", "cell": {"a": 4.452, "c": 10.176}, "sites": [["Na", "2a", 0, 0, 0], ["Na", "2c", "1/3", "2/3", 0.25], ["S", "4f", "1/3", "2/3", 0.6442]]}}, "notes_on_the_results": {"notes": ["Relaxed Na₂S₂ (its formula unit is taken as NaS): space group P6_3/mmc, 8 atoms in the primitive cell, 21.81 Å³ per atom, 2.10 g/cm³", "Neighbours: Na1 has 6 S at 2.96 Å [NaS₆ octahedron, angles 83 to 97°]. Na2 has 6 S at 2.78 Å. S has 1 S at 2.16 Å and 6 Na (3 at 2.78 and 3 at 2.96 Å). The shortest Na–Na distance is 3.62 Å.", "Formation energy: −1.019 eV per atom, from bcc Na (space group Im-3m) and orthorhombic S₈ (space group Fddd).", "Cohesive energy: 3.02 eV per atom, from free atoms. The elements' own are Na 1.08, S 2.93.", "Magnetism: no moments survive from a start with parallel spins.", "Band gap (r²SCAN): 1.61 eV, direct, at Γ."]}, "run_times": {"this_calculation": ["VASP, r²SCAN single point, 2 runs (8 atoms): 76 s (32 k-points, spin-polarised, light settings) and 90 s (147 k-points) on 4 vCPUs.", "The learned potential PET-OMat, finite-difference Hessian to precondition DFT's relaxation (8 atoms): 8 s on 4 vCPUs (Intel Xeon).", "VASP, r²SCAN relaxation (8 atoms, 32 k-points, 3 steps): 2.9 min on 4 vCPUs (AMD EPYC).", "VASP, r²SCAN single point with band energies (8 atoms, 75 k-points, bands at 48 k-points): 2.8 min on 4 vCPUs (AMD EPYC).", "Together these used 34 vCPU-minutes."]}}